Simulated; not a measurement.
{"formula": "PbYAgS3", "space_group": "C2/m", "property": "orbital make-up of the electronic states", "method": {"name": "r²SCAN, with Löwdin's projections of the states", "program": "our DFT code", "known_error": "In our tests on 61 crystals, our DFT code and VASP agreed within 0.05 eV on a centre and 1 point on a share nine times in ten, but another choice of orbitals often changes a share by 10 to 60% of itself, and typically moves a centre by 0.1 eV, or by 0.3 for an early metal's d and 0.7 for a metal's p."}, "notes": ["Our DFT code projects the states on free atoms' orbitals, made orthogonal by Löwdin's method, and our own script averages over energy, so counts and shares are approximate.", "A shell's centre is the mean energy of the middle 80% of its filled states, over all its element's atoms, and its marks are the means around their 10% and 90% points. Its count includes its share of the bonds, so a formally empty shell has one too.", "Energies are from the valence-band top, and states are counted down to −12 eV, or −17 for Pb 6s, Pb 6p, Y 4d and S 3p. A shell may have gaps between its marks, so its centre is a mean and needn't be a level. Weight in a distant band can pull a mark far out, and the centre too.", "The shares of the highest filled and the lowest empty state are means over any states that are degenerate with them. Those within 0.3 eV can differ, since a flatter band nearby can outweigh that state.", "The rest of the states lies in shells that aren't named, such as most elements' outer s, or in no orbital, as between the atoms. Most metals' empty p shells aren't projected on, so their neighbours' counts and shares take in part of that weight.", "The d shell of Y is wide enough to take in part of the neighbours' states, so its weight in the filled states can be too high.", "These states are calculated without spin–orbit coupling, which would split Pb 6p.", "The remaining notes are on the crystal's structure and ground state.", "r²SCAN puts Cu's and Ag's filled d levels too high, so such a compound's gap is typically 0.6 to 1.1 eV too narrow, and can close.", "With spin–orbit coupling a gap in r²SCAN is usually too narrow, so it needn't be nearer the real one than the gap without."], "structure": {"cell": {"a": 17.318, "b": 3.947, "c": 8.381, "beta": 103.88}, "sites": [["Ag", "4i", 0.0217, 0, 0.7124], ["Pb", "4i", 0.3667, 0, 0.9282], ["Y", "4i", 0.3358, 0, 0.4132], ["S", "2a", 0, 0, 0], ["S", "2d", 0, 0.5, 0.5], ["S", "4i", 0.1723, 0, 0.3607], ["S", "4i", 0.1802, 0, 0.8185]], "relaxed_in": "r²SCAN", "starting_structure": "a calculated one from the Open Quantum Materials Database"}, "values": {"filled_shells": {"Ag 4d": {"electrons_per_atom": 9.8, "centre_eV": -3.44, "lower_mark_eV": -4.6, "upper_mark_eV": -1.6}, "Pb 6s": {"electrons_per_atom": 2.0, "centre_eV": -7.38, "lower_mark_eV": -9.3, "upper_mark_eV": -2.1}, "Pb 6p": {"electrons_per_atom": 1.4, "centre_eV": null, "lower_mark_eV": null, "upper_mark_eV": -1.6}, "Y 4d": {"electrons_per_atom": 1.8, "centre_eV": null, "lower_mark_eV": null, "upper_mark_eV": -1.5}, "S 3p": {"electrons_per_atom": 4.8, "centre_eV": -2.66, "lower_mark_eV": -4.7, "upper_mark_eV": -0.9}}, "shares_within_0.3_eV_of_the_valence_band_top_percent": {"S 3p": 62, "Ag 4d": 29, "Y 4d": 3, "Pb 6p": 2, "Pb 6s": 1, "the rest": 3}, "shares_within_0.3_eV_of_the_conduction_band_bottom_percent": {"Pb 6p": 34, "Y 4d": 25, "S 3p": 9, "Ag 4d": 1, "the rest": 31}, "shares_of_the_highest_filled_state_percent": {"S 3p": 61, "Ag 4d": 32, "Y 4d": 4, "Pb 6p": 2, "the rest": 1}, "shares_of_the_lowest_empty_state_percent": {"Pb 6p": 39, "Y 4d": 20, "S 3p": 6, "Ag 4d": 1, "the rest": 34}}, "ground_state": {"method": "r²SCAN", "program": "our DFT code", "energy_above_hull_meV_per_atom": 23, "magnetic_order": "none"}, "notes_on_the_results": {"notes": ["Part of Pb 6p lies far down, among the s bands, which pull its lower mark down to −12.5 eV, and can pull its centre too, which comes out at −4.43 eV, so neither is given as a value.", "Part of Y 4d lies far down, among the s bands, which pull its lower mark down to −12.3 eV, and can pull its centre too, which comes out at −4.00 eV, so neither is given as a value."]}, "run_times": {"this_property": ["Our DFT code, r²SCAN single point with density of states (12 atoms, 147 k-points, 1,575-point k-mesh for the density of states): 61 s on 16 vCPUs (Intel Xeon)."]}}